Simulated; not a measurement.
{"formula": "Ag4Zn2Al5", "space_group": "C2/m", "property": "optical response and colour of a metal", "method": {"name": "r²SCAN", "program": "dft", "known_error": "In our tests on 21 metals, its reflectance near 633 nm missed the measured one by 4 percentage points in the median, but by 19 to 28 in copper, TiN and AuAl₂, and in an earlier test by 38 in VN."}, "notes": ["The spectrum is that of independent particles, without local fields or spin–orbit coupling. The free electrons' damping isn't calculated, but taken as 0.1 eV. The transitions between bands are smeared by 0.1 eV, and their lifetimes, which would smooth peaks and dips, are left out.", "A reflectance is a flat surface's at normal incidence, and the colour is that of its mirror reflection in daylight. They and ε are means over polarisations. The film is free-standing and has that mean ε, and the sunlight is AM1.5G. The sphere is far smaller than the wavelength, and a value for a range is a mean over photon energy.", "r²SCAN puts the filled d bands of Ag too high, so any transitions from them begin too low, in a true metal by some tenths of an eV.", "The lowest plasmon is taken as the first energy at which ε₁ rises through zero with an ε₂ under 2, or under 5 if that zero is sharp. The strongest peak of energy loss can lie far higher. Over 8 eV ε₁ often grazes zero, so the plasmon can be many eV wide, and another zero could have counted. Its energy hasn't been tested against measurement."], "values": {"unscreened_plasma_energy_of_free_electrons_eV": 5.64, "least_unscreened_plasma_energy_over_polarisations_eV": 5.26, "polarisation_of_plasmon_and_onset": "in the direction in which the crystal conducts best", "lowest_plasmon_eV": 11.96, "interband_onset_eV": null, "reflectance_percent": {"450 nm": 74, "550 nm": 70, "633 nm": 68, "650 nm": 68}, "permittivity_at_633_nm": {"ε1": -10, "ε2": 38}, "interband_ε2": {"0.5 eV": 58, "0.75 eV": 54, "1 eV": 47, "1.25 eV": 44, "1.5 eV": 44, "2 eV": 36, "3 eV": 16, "5 eV": 2.7}, "plasmonic_quality_−ε1/ε2_at_633_nm": 0.27, "colour_CIELAB": {"L*": 87, "a*": 0, "b*": -3, "C*": 3}, "sunlight_absorbed_by_an_opaque_piece_percent": 30, "daylight_through_a_10_nm_film_percent": 11, "width_of_hyperbolic_range_eV": 0.0, "absorption_of_a_small_sphere_in_water_um2_per_um3": {"400 to 700 nm": 7.7, "700 to 1350 nm": 3.2}, "mean_interband_ε2_from_800_to_2500_nm": 49}, "structure": {"cell": {"a": 18.208, "b": 3.09, "c": 6.476, "beta": 94.74}, "sites": [["Ag", "4i", 0.2269, 0, 0.8189], ["Ag", "4i", 0.4552, 0, 0.6715], ["Zn", "4i", 0.0827, 0, 0.6737], ["Al", "2a", 0, 0, 0], ["Al", "4i", 0.3162, 0, 0.5152], ["Al", "4i", 0.3682, 0, 0.9787]], "relaxed_in": "r²SCAN", "starting_structure": "a calculated one from the Alexandria database"}, "ground_state": {"method": "r²SCAN", "program": "dft", "energy_above_hull_meV_per_atom": 32, "magnetic_order": "none"}, "notes_on_the_results": {"notes": ["The free electrons' plasma energy is 5.64 eV (6.3 along b, 5.3 nearly perpendicular to the ab plane and 5.3 at 8° from a). The plasmon is given for light polarised in the direction in which the crystal conducts best. With the transitions between bands, the lowest plasmon lies at 11.96 eV, where that polarisation's ε₁ rises through zero and ε₂, with the free electrons' part, is 1.0.", "For light polarised in the direction in which the crystal conducts best, the ε₂ of the transitions between bands is already over 1 at 0.3 eV, the lowest energy that is looked at, so no onset is given. A clear window, in which it stays under 1 just above the plasmon, is looked for only where the plasmon lies under 5 eV.", "At 633 nm, by axis, ε is −22 + 34i along b, −8.6 + 46i at 14° from a and −0.05 + 33i at 19° from c. Depending on the polarisation, the reflectance runs from 61 to 75%, a contrast of 13 points by the unrounded values.", "The absorption of a small sphere of it in water has no strong, clear peak between 0.5 and 5 eV, but rises to 121 μm² per μm³ by 5 eV. The sphere's plasmon needs ε₁ near −3.5 and a small ε₂.", "From 1.06 eV to 1.95 eV, ε₁ is negative for one polarisation and positive for another. But to count as hyperbolic it has to be larger in size than ε₂ in both, and no such range is 0.05 eV wide. Within that stretch it comes nearest at 1.32 eV, where ε is −16 + 54i along b and 12 + 46i at 32° from a."]}, "run_times": {"this_property": ["r²SCAN single point with independent-particle optics (11 atoms, 360 k-points, 180-point k-mesh for the optics, 115 bands, k·p interpolation between the k-points): 43 s on 16 vCPUs (AMD EPYC)."]}}